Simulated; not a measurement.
{"formula": "PdAg2Ga8", "space_group": "C2/m", "property": "orbital make-up of the electronic states", "method": {"name": "r²SCAN, with Löwdin's projections of the states", "program": "our DFT code", "known_error": "In our tests on 61 crystals, our DFT code and VASP agreed within 0.05 eV on a centre and 1 point on a share nine times in ten, but another choice of orbitals often changes a share by 10 to 60% of itself, and typically moves a centre by 0.1 eV, or by 0.3 for an early metal's d and 0.7 for a metal's p."}, "notes": ["Our DFT code projects the states on free atoms' orbitals, made orthogonal by Löwdin's method, and our own script averages over energy, so counts and shares are approximate.", "A shell's centre is the mean energy of the middle 80% of its filled states, over all its element's atoms, and its marks are the means around their 10% and 90% points. Its count includes its share of the bonds, so a formally empty shell has one too.", "Energies are from the Fermi level, and states are counted down to −12 eV, or −17 for Ga 4s and Ga 4p. A shell may have gaps between its marks, so its centre is a mean and needn't be a level. Weight in a distant band can pull a mark far out, and the centre too.", "Densities of states are of both spins, and are converged to about 5%, except beside narrow peaks and in dips. Those at the Fermi level are averaged over about 0.1 eV, so beside a steep edge they take in its tail.", "The rest of the states lies in shells that aren't named, such as most elements' outer s, or in no orbital, as between the atoms. Most metals' empty p shells aren't projected on, so their neighbours' counts and shares take in part of that weight."], "values": {"filled_shells": {"Pd 4d": {"electrons_per_atom": 9.2, "centre_eV": -4.32, "lower_mark_eV": -5.9, "upper_mark_eV": -2.8}, "Ag 4d": {"electrons_per_atom": 9.7, "centre_eV": -5.58, "lower_mark_eV": -6.6, "upper_mark_eV": -4.3}, "Ga 4s": {"electrons_per_atom": 1.2, "centre_eV": -6.27, "lower_mark_eV": -10.0, "upper_mark_eV": -1.6}, "Ga 4p": {"electrons_per_atom": 2.0, "centre_eV": -4.08, "lower_mark_eV": -8.8, "upper_mark_eV": -0.8}}, "states_at_the_fermi_level_per_eV_per_atom": 0.33, "mean_states_per_eV_per_atom_in_ranges_from_the_fermi_level": {"−1.5 to 0 eV": 0.29, "−0.3 to 0 eV": 0.29, "0 to 0.3 eV": 0.33, "0 to 1.5 eV": 0.35}, "shares_at_the_fermi_level_percent": {"Ga 4p": 58, "Ga 4s": 25, "Pd 4d": 5, "Ag 4d": 4, "the rest": 7}, "states_at_the_fermi_level_per_eV_per_atom_of_its_element": {"Pd 4d": 0.2, "Ag 4d": 0.073, "Ga 4s": 0.11, "Ga 4p": 0.26}}, "structure": {"cell": {"a": 17.097, "b": 4.282, "c": 5.379, "beta": 95.84}, "sites": [["Pd", "2a", 0, 0, 0], ["Ag", "4i", 0.3166, 0, 0.4391], ["Ga", "4i", 0.1301, 0, 0.8076], ["Ga", "4i", 0.1216, 0, 0.3114], ["Ga", "4i", 0.2929, 0, 0.9193], ["Ga", "4i", 0.5114, 0, 0.7348]], "relaxed_in": "r²SCAN", "starting_structure": "a calculated one from the Alexandria database"}, "ground_state": {"method": "r²SCAN", "program": "our DFT code", "energy_above_hull_meV_per_atom": 74, "magnetic_order": "none"}, "notes_on_the_results": {"notes": ["Within 1.5 eV of the Fermi level the density of states, per eV and atom and averaged over about 0.1 eV, is highest (0.40) at the lower end of that range. Within 1.5 eV of the Fermi level it is lowest (0.23) at −0.75 eV."]}, "run_times": {"this_property": ["Our DFT code, r²SCAN single point with density of states (11 atoms, 567 k-points, 3,072-point k-mesh for the density of states): 71 s on 16 vCPUs (AMD EPYC)."]}}